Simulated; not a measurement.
{"series": "H₂S splitting across the bonds of amorphous Si₂N₂O", "what_changes": "the bond", "about": "These values are gathered from the members' own records, and the series may have further members that aren't given here. A pair of members is compared in the methods that have both. The methods disagree on it if two put it in opposite orders, each by more than any stated margin, and it's otherwise too close to tell if one is within that margin. Signs are counted likewise. A percentage is null where the mean size is within the margin. Agreement between methods doesn't show that they're right.", "quantities": [{"quantity": "the lowest top over the free gas, in eV", "methods_and_checks": ["Plane-wave PAW DFT in VASP 6.6.1, at Γ, in periodic amorphous cells with no surface, which a learned potential quenched or annealed and DFT relaxed. The learned potential PET-MAD searched the bonds, and r²SCAN+rVV10 repeated a few. The other methods are single points at its structures. A molecule H–Y splits across a bond M–X, to give M–Y and X–H. It reacts, with no second one to help it, and energies have no zero-point term. A top is a path's highest saddle, and its barrier counts from the lowest minimum found before it, inside the film. A lowest value is among the few bonds that DFT repeated, and a typical one is a mean over about three near the potential's median. Energies over the free gas include the strain of making room in a cell of fixed volume, which a surface would spare, and which can outweigh the bonds' own energies in a dense film or for a large molecule. At a metal, Y usually ends among several cations, of which M is only one and needn't be the nearest, so a film's different bonds can give much the same products. In a silicate X may have no second Si, so that the reaction there cuts no bridge between two Si. These reactions missed our thin check against measurements: the lowest energies of reaction were about 1.1 eV (530%) too low, the measured ones lay between our lowest and typical ones, and one of three orders was wrong. In small molecules all four functionals put such tops about 0.2 eV (15%) under CCSD(T)'s, so their agreement doesn't bound the error. A typical value is also unsure by about 0.2 eV (11 to 27%), from the choice of bonds. In films with a metal, a harder search moved values by up to 0.4 eV (about half their size), and a large molecule's typical ones by far more."], "members": [{"member": "Si–N", "note": "M and X stay bonded.", "r²SCAN+rVV10": 1.17, "r²SCAN": 1.63, "rev-vdW-DF2": 1.17, "PBE0-D3(BJ)": 1.01}, {"member": "Si–O", "note": "M and X stay bonded.", "r²SCAN+rVV10": 0.64, "r²SCAN": 1.08, "rev-vdW-DF2": 0.61, "PBE0-D3(BJ)": 0.53}], "agreement": {"margin": 0.1, "all methods": {"on_each_member's_sign": {"agree": 2, "disagree": 0}, "on_each_pair's_order": {"agree": 1, "disagree": 0}}, "r²SCAN against r²SCAN+rVV10": {"on_each_member's_sign": {"agree": 2, "disagree": 0}, "on_each_pair's_order": {"agree": 1, "disagree": 0}, "mean_difference": 0.45, "mean_absolute_difference_as_percent_of_the_mean_size": 49.7, "mean_absolute_difference_in_changes_between_members_as_percent_of_their_mean_size": 3.8}, "rev-vdW-DF2 against r²SCAN+rVV10": {"on_each_member's_sign": {"agree": 2, "disagree": 0}, "on_each_pair's_order": {"agree": 1, "disagree": 0}, "mean_difference": -0.015, "mean_absolute_difference_as_percent_of_the_mean_size": 1.7, "mean_absolute_difference_in_changes_between_members_as_percent_of_their_mean_size": 5.7}, "PBE0-D3(BJ) against r²SCAN+rVV10": {"on_each_member's_sign": {"agree": 2, "disagree": 0}, "on_each_pair's_order": {"agree": 1, "disagree": 0}, "mean_difference": -0.135, "mean_absolute_difference_as_percent_of_the_mean_size": 14.9, "mean_absolute_difference_in_changes_between_members_as_percent_of_their_mean_size": 9.4}}}, {"quantity": "the barrier at the bond with the lowest top, in eV", "methods_and_checks": ["Plane-wave PAW DFT in VASP 6.6.1, at Γ, in periodic amorphous cells with no surface, which a learned potential quenched or annealed and DFT relaxed. The learned potential PET-MAD searched the bonds, and r²SCAN+rVV10 repeated a few. The other methods are single points at its structures. A molecule H–Y splits across a bond M–X, to give M–Y and X–H. It reacts, with no second one to help it, and energies have no zero-point term. A top is a path's highest saddle, and its barrier counts from the lowest minimum found before it, inside the film. A lowest value is among the few bonds that DFT repeated, and a typical one is a mean over about three near the potential's median. Energies over the free gas include the strain of making room in a cell of fixed volume, which a surface would spare, and which can outweigh the bonds' own energies in a dense film or for a large molecule. At a metal, Y usually ends among several cations, of which M is only one and needn't be the nearest, so a film's different bonds can give much the same products. In a silicate X may have no second Si, so that the reaction there cuts no bridge between two Si. These reactions missed our thin check against measurements: the lowest energies of reaction were about 1.1 eV (530%) too low, the measured ones lay between our lowest and typical ones, and one of three orders was wrong. In small molecules all four functionals put such tops about 0.2 eV (15%) under CCSD(T)'s, so their agreement doesn't bound the error. A typical value is also unsure by about 0.2 eV (11 to 27%), from the choice of bonds. In films with a metal, a harder search moved values by up to 0.4 eV (about half their size), and a large molecule's typical ones by far more."], "members": [{"member": "Si–N", "note": "M and X stay bonded.", "r²SCAN+rVV10": 0.86, "r²SCAN": 0.87, "rev-vdW-DF2": 0.79, "PBE0-D3(BJ)": 0.89}, {"member": "Si–O", "note": "M and X stay bonded.", "r²SCAN+rVV10": 0.58, "r²SCAN": 0.58, "rev-vdW-DF2": 0.56, "PBE0-D3(BJ)": 0.6}], "agreement": {"margin": 0.1, "all methods": {"on_each_member's_sign": {"agree": 2, "disagree": 0}, "on_each_pair's_order": {"agree": 1, "disagree": 0}}, "r²SCAN against r²SCAN+rVV10": {"on_each_member's_sign": {"agree": 2, "disagree": 0}, "on_each_pair's_order": {"agree": 1, "disagree": 0}, "mean_difference": 0.005, "mean_absolute_difference_as_percent_of_the_mean_size": 0.7, "mean_absolute_difference_in_changes_between_members_as_percent_of_their_mean_size": 3.6}, "rev-vdW-DF2 against r²SCAN+rVV10": {"on_each_member's_sign": {"agree": 2, "disagree": 0}, "on_each_pair's_order": {"agree": 1, "disagree": 0}, "mean_difference": -0.045, "mean_absolute_difference_as_percent_of_the_mean_size": 6.2, "mean_absolute_difference_in_changes_between_members_as_percent_of_their_mean_size": 17.9}, "PBE0-D3(BJ) against r²SCAN+rVV10": {"on_each_member's_sign": {"agree": 2, "disagree": 0}, "on_each_pair's_order": {"agree": 1, "disagree": 0}, "mean_difference": 0.025, "mean_absolute_difference_as_percent_of_the_mean_size": 3.5, "mean_absolute_difference_in_changes_between_members_as_percent_of_their_mean_size": 3.6}}}, {"quantity": "the lowest energy of reaction, in eV", "methods_and_checks": ["Plane-wave PAW DFT in VASP 6.6.1, at Γ, in periodic amorphous cells with no surface, which a learned potential quenched or annealed and DFT relaxed. The learned potential PET-MAD searched the bonds, and r²SCAN+rVV10 repeated a few. The other methods are single points at its structures. A molecule H–Y splits across a bond M–X, to give M–Y and X–H. It reacts, with no second one to help it, and energies have no zero-point term. A top is a path's highest saddle, and its barrier counts from the lowest minimum found before it, inside the film. A lowest value is among the few bonds that DFT repeated, and a typical one is a mean over about three near the potential's median. Energies over the free gas include the strain of making room in a cell of fixed volume, which a surface would spare, and which can outweigh the bonds' own energies in a dense film or for a large molecule. At a metal, Y usually ends among several cations, of which M is only one and needn't be the nearest, so a film's different bonds can give much the same products. In a silicate X may have no second Si, so that the reaction there cuts no bridge between two Si. These reactions missed our thin check against measurements: the lowest energies of reaction were about 1.1 eV (530%) too low, the measured ones lay between our lowest and typical ones, and one of three orders was wrong. In small molecules all four functionals put such tops about 0.2 eV (15%) under CCSD(T)'s, so their agreement doesn't bound the error. A typical value is also unsure by about 0.2 eV (11 to 27%), from the choice of bonds. In films with a metal, a harder search moved values by up to 0.4 eV (about half their size), and a large molecule's typical ones by far more."], "members": [{"member": "Si–N", "r²SCAN+rVV10": -0.77, "r²SCAN": -0.36, "rev-vdW-DF2": -0.54, "PBE0-D3(BJ)": -1.11}, {"member": "Si–O", "note": "M and X stay bonded.", "r²SCAN+rVV10": -0.05, "r²SCAN": 0.4, "rev-vdW-DF2": 0.01, "PBE0-D3(BJ)": -0.24}], "agreement": {"margin": 0.1, "all methods": {"on_each_member's_sign": {"agree": 1, "disagree": 1}, "on_each_pair's_order": {"agree": 1, "disagree": 0}}, "r²SCAN against r²SCAN+rVV10": {"on_each_member's_sign": {"agree": 1, "disagree": 0, "too_close_to_tell": 1}, "on_each_pair's_order": {"agree": 1, "disagree": 0}, "mean_difference": 0.43, "mean_absolute_difference_as_percent_of_the_mean_size": 104.9, "mean_absolute_difference_in_changes_between_members_as_percent_of_their_mean_size": 5.6}, "rev-vdW-DF2 against r²SCAN+rVV10": {"on_each_member's_sign": {"agree": 1, "disagree": 0, "too_close_to_tell": 1}, "on_each_pair's_order": {"agree": 1, "disagree": 0}, "mean_difference": 0.145, "mean_absolute_difference_as_percent_of_the_mean_size": 35.4, "mean_absolute_difference_in_changes_between_members_as_percent_of_their_mean_size": 23.6}, "PBE0-D3(BJ) against r²SCAN+rVV10": {"on_each_member's_sign": {"agree": 1, "disagree": 0, "too_close_to_tell": 1}, "on_each_pair's_order": {"agree": 1, "disagree": 0}, "mean_difference": -0.265, "mean_absolute_difference_as_percent_of_the_mean_size": 64.6, "mean_absolute_difference_in_changes_between_members_as_percent_of_their_mean_size": 20.8}}}, {"quantity": "a typical top over the free gas, in eV", "methods_and_checks": ["Plane-wave PAW DFT in VASP 6.6.1, at Γ, in periodic amorphous cells with no surface, which a learned potential quenched or annealed and DFT relaxed. The learned potential PET-MAD searched the bonds, and r²SCAN+rVV10 repeated a few. The other methods are single points at its structures. A molecule H–Y splits across a bond M–X, to give M–Y and X–H. It reacts, with no second one to help it, and energies have no zero-point term. A top is a path's highest saddle, and its barrier counts from the lowest minimum found before it, inside the film. A lowest value is among the few bonds that DFT repeated, and a typical one is a mean over about three near the potential's median. Energies over the free gas include the strain of making room in a cell of fixed volume, which a surface would spare, and which can outweigh the bonds' own energies in a dense film or for a large molecule. At a metal, Y usually ends among several cations, of which M is only one and needn't be the nearest, so a film's different bonds can give much the same products. In a silicate X may have no second Si, so that the reaction there cuts no bridge between two Si. These reactions missed our thin check against measurements: the lowest energies of reaction were about 1.1 eV (530%) too low, the measured ones lay between our lowest and typical ones, and one of three orders was wrong. In small molecules all four functionals put such tops about 0.2 eV (15%) under CCSD(T)'s, so their agreement doesn't bound the error. A typical value is also unsure by about 0.2 eV (11 to 27%), from the choice of bonds. In films with a metal, a harder search moved values by up to 0.4 eV (about half their size), and a large molecule's typical ones by far more."], "members": [{"member": "Si–N", "note": "It's over 3 bonds. The potential found a path of this reaction's own at only 13 of 24 random bonds. M and X stay bonded at 3 of them.", "r²SCAN+rVV10": 3.94, "r²SCAN": 4.37, "rev-vdW-DF2": 3.82, "PBE0-D3(BJ)": 3.64}, {"member": "Si–O", "note": "It's over 3 bonds. M and X stay bonded at 2 of them. A doubt at one of them: The path's stretches weren't all joined by saddles' own descents, so it may have a further hump.", "r²SCAN+rVV10": 3.59, "r²SCAN": 4.02, "rev-vdW-DF2": 3.54, "PBE0-D3(BJ)": 3.26}], "agreement": {"margin": 0.1, "all methods": {"on_each_member's_sign": {"agree": 2, "disagree": 0}, "on_each_pair's_order": {"agree": 1, "disagree": 0}}, "r²SCAN against r²SCAN+rVV10": {"on_each_member's_sign": {"agree": 2, "disagree": 0}, "on_each_pair's_order": {"agree": 1, "disagree": 0}, "mean_difference": 0.43, "mean_absolute_difference_as_percent_of_the_mean_size": 11.4, "mean_absolute_difference_in_changes_between_members_as_percent_of_their_mean_size": 0.0}, "rev-vdW-DF2 against r²SCAN+rVV10": {"on_each_member's_sign": {"agree": 2, "disagree": 0}, "on_each_pair's_order": {"agree": 1, "disagree": 0}, "mean_difference": -0.085, "mean_absolute_difference_as_percent_of_the_mean_size": 2.3, "mean_absolute_difference_in_changes_between_members_as_percent_of_their_mean_size": 20.0}, "PBE0-D3(BJ) against r²SCAN+rVV10": {"on_each_member's_sign": {"agree": 2, "disagree": 0}, "on_each_pair's_order": {"agree": 1, "disagree": 0}, "mean_difference": -0.315, "mean_absolute_difference_as_percent_of_the_mean_size": 8.4, "mean_absolute_difference_in_changes_between_members_as_percent_of_their_mean_size": 8.6}}}, {"quantity": "a typical barrier, in eV", "methods_and_checks": ["Plane-wave PAW DFT in VASP 6.6.1, at Γ, in periodic amorphous cells with no surface, which a learned potential quenched or annealed and DFT relaxed. The learned potential PET-MAD searched the bonds, and r²SCAN+rVV10 repeated a few. The other methods are single points at its structures. A molecule H–Y splits across a bond M–X, to give M–Y and X–H. It reacts, with no second one to help it, and energies have no zero-point term. A top is a path's highest saddle, and its barrier counts from the lowest minimum found before it, inside the film. A lowest value is among the few bonds that DFT repeated, and a typical one is a mean over about three near the potential's median. Energies over the free gas include the strain of making room in a cell of fixed volume, which a surface would spare, and which can outweigh the bonds' own energies in a dense film or for a large molecule. At a metal, Y usually ends among several cations, of which M is only one and needn't be the nearest, so a film's different bonds can give much the same products. In a silicate X may have no second Si, so that the reaction there cuts no bridge between two Si. These reactions missed our thin check against measurements: the lowest energies of reaction were about 1.1 eV (530%) too low, the measured ones lay between our lowest and typical ones, and one of three orders was wrong. In small molecules all four functionals put such tops about 0.2 eV (15%) under CCSD(T)'s, so their agreement doesn't bound the error. A typical value is also unsure by about 0.2 eV (11 to 27%), from the choice of bonds. In films with a metal, a harder search moved values by up to 0.4 eV (about half their size), and a large molecule's typical ones by far more."], "members": [{"member": "Si–N", "note": "It's over 3 bonds. The potential found a path of this reaction's own at only 13 of 24 random bonds. M and X stay bonded at 3 of them.", "r²SCAN+rVV10": 2.98, "r²SCAN": 2.97, "rev-vdW-DF2": 2.85, "PBE0-D3(BJ)": 2.89}, {"member": "Si–O", "note": "It's over 3 bonds. M and X stay bonded at 2 of them. A doubt at one of them: The path's stretches weren't all joined by saddles' own descents, so it may have a further hump.", "r²SCAN+rVV10": 2.31, "r²SCAN": 2.31, "rev-vdW-DF2": 2.24, "PBE0-D3(BJ)": 2.29}], "agreement": {"margin": 0.1, "all methods": {"on_each_member's_sign": {"agree": 2, "disagree": 0}, "on_each_pair's_order": {"agree": 1, "disagree": 0}}, "r²SCAN against r²SCAN+rVV10": {"on_each_member's_sign": {"agree": 2, "disagree": 0}, "on_each_pair's_order": {"agree": 1, "disagree": 0}, "mean_difference": -0.005, "mean_absolute_difference_as_percent_of_the_mean_size": 0.2, "mean_absolute_difference_in_changes_between_members_as_percent_of_their_mean_size": 1.5}, "rev-vdW-DF2 against r²SCAN+rVV10": {"on_each_member's_sign": {"agree": 2, "disagree": 0}, "on_each_pair's_order": {"agree": 1, "disagree": 0}, "mean_difference": -0.1, "mean_absolute_difference_as_percent_of_the_mean_size": 3.8, "mean_absolute_difference_in_changes_between_members_as_percent_of_their_mean_size": 9.0}, "PBE0-D3(BJ) against r²SCAN+rVV10": {"on_each_member's_sign": {"agree": 2, "disagree": 0}, "on_each_pair's_order": {"agree": 1, "disagree": 0}, "mean_difference": -0.055, "mean_absolute_difference_as_percent_of_the_mean_size": 2.1, "mean_absolute_difference_in_changes_between_members_as_percent_of_their_mean_size": 10.4}}}, {"quantity": "a typical energy of reaction, in eV", "methods_and_checks": ["Plane-wave PAW DFT in VASP 6.6.1, at Γ, in periodic amorphous cells with no surface, which a learned potential quenched or annealed and DFT relaxed. The learned potential PET-MAD searched the bonds, and r²SCAN+rVV10 repeated a few. The other methods are single points at its structures. A molecule H–Y splits across a bond M–X, to give M–Y and X–H. It reacts, with no second one to help it, and energies have no zero-point term. A top is a path's highest saddle, and its barrier counts from the lowest minimum found before it, inside the film. A lowest value is among the few bonds that DFT repeated, and a typical one is a mean over about three near the potential's median. Energies over the free gas include the strain of making room in a cell of fixed volume, which a surface would spare, and which can outweigh the bonds' own energies in a dense film or for a large molecule. At a metal, Y usually ends among several cations, of which M is only one and needn't be the nearest, so a film's different bonds can give much the same products. In a silicate X may have no second Si, so that the reaction there cuts no bridge between two Si. These reactions missed our thin check against measurements: the lowest energies of reaction were about 1.1 eV (530%) too low, the measured ones lay between our lowest and typical ones, and one of three orders was wrong. In small molecules all four functionals put such tops about 0.2 eV (15%) under CCSD(T)'s, so their agreement doesn't bound the error. A typical value is also unsure by about 0.2 eV (11 to 27%), from the choice of bonds. In films with a metal, a harder search moved values by up to 0.4 eV (about half their size), and a large molecule's typical ones by far more."], "members": [{"member": "Si–N", "note": "It's over 3 bonds. The potential found a path of this reaction's own at only 13 of 24 random bonds. M and X stay bonded at 3 of them.", "r²SCAN+rVV10": 2.69, "r²SCAN": 3.12, "rev-vdW-DF2": 2.62, "PBE0-D3(BJ)": 2.35}, {"member": "Si–O", "note": "It's over 3 bonds. M and X stay bonded at 2 of them.", "r²SCAN+rVV10": 2.63, "r²SCAN": 3.07, "rev-vdW-DF2": 2.6, "PBE0-D3(BJ)": 2.29}], "agreement": {"margin": 0.1, "all methods": {"on_each_member's_sign": {"agree": 2, "disagree": 0}, "on_each_pair's_order": {"agree": 0, "disagree": 0, "too_close_to_tell": 1}}, "r²SCAN against r²SCAN+rVV10": {"on_each_member's_sign": {"agree": 2, "disagree": 0}, "on_each_pair's_order": {"agree": 0, "disagree": 0, "too_close_to_tell": 1}, "mean_difference": 0.435, "mean_absolute_difference_as_percent_of_the_mean_size": 16.4, "mean_absolute_difference_in_changes_between_members_as_percent_of_their_mean_size": null}, "rev-vdW-DF2 against r²SCAN+rVV10": {"on_each_member's_sign": {"agree": 2, "disagree": 0}, "on_each_pair's_order": {"agree": 0, "disagree": 0, "too_close_to_tell": 1}, "mean_difference": -0.05, "mean_absolute_difference_as_percent_of_the_mean_size": 1.9, "mean_absolute_difference_in_changes_between_members_as_percent_of_their_mean_size": null}, "PBE0-D3(BJ) against r²SCAN+rVV10": {"on_each_member's_sign": {"agree": 2, "disagree": 0}, "on_each_pair's_order": {"agree": 0, "disagree": 0, "too_close_to_tell": 1}, "mean_difference": -0.34, "mean_absolute_difference_as_percent_of_the_mean_size": 12.8, "mean_absolute_difference_in_changes_between_members_as_percent_of_their_mean_size": null}}}]}